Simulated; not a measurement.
{"material": "amorphous La₆₄Hf₃₀Zr₆ oxide", "family": "amorphous high-κ oxides", "design": {"base": "La", "second": "Hf", "second_percent": 30, "third": "Zr", "third_percent": 6, "fourth": null, "fourth_percent": 0, "nitrogen": 0}, "nominal_atomic_percent": {"Hf": 11.19, "La": 23.88, "O": 62.69, "Zr": 2.24}, "method": "One cell of this glass, which learned potentials quenched from the melt and DFT then relaxed. One cell's values scatter about the glass's. Springs kept the hot anions from pairing. So fast a quench leaves more disorder than a real glass has, and the composition may really crystallise or unmix. VASP then calculated the cells in r²SCAN+rVV10 at one k-point, without spin. A learned potential proposes how the ions follow a strain or a field, and directions in which it slides are pinned. That can leave one cell's modulus a fifth too high. The moduli are Voigt's averages, an upper bound. Neighbours are counted within 1.32 times the cation's usual distance to its three nearest anions, and their means are over the cations. The mean bond length averages each kind of bond's median. The formation energy is from the elements' crystals and molecules, with no correction. The electrons' responses are plain r²SCAN's. The spectrum is of independent electrons on a finer mesh, with the empty bands raised by HSE06's shift. Tauc's line is fitted where α is 30,000 to 200,000 per cm, and no gap is given where it ends well below the cells' lowest transitions. The index is at 633 nm, from ε∞ in a finite field, with that spectrum's dispersion.", "check_against_measurements": {"summary": "Against measurements on dense films and bulk glasses of oxides and oxynitrides, this method's mean error, and its root-mean-square error in a change, were: density 1% low and 5% (45 cases); Young's modulus 18% low and 21% (29 cases); index 1% high and 3% (34 cases); dielectric constant κ 3% low and 37% (76 cases); Tauc gap 13% low and 23% (31 cases, and 1 with no value). Over amorphous materials of all sorts, they were 1% high and 2% for 50 bond lengths, and 1% high and 13% for 53 coordination numbers. No formation energy or thermal conductivity was compared.", "properties": {"density": {"bar": "met", "least_change_taken_as_resolved": "12%"}, "Young's modulus": {"bar": "missed, with an error in a change of 21% (23% among films), against a bar of 11% and 64% for predicting no change", "least_change_taken_as_resolved": "26%"}, "refractive index": {"bar": "missed, with an error in a change of 4.1% among films, against a bar of 3.5% and 19% for predicting no change", "least_change_taken_as_resolved": "7%"}, "dielectric constant κ": {"bar": "missed, with an error in a change of 37% (45% among films), against a bar of 15% and 90% for predicting no change", "least_change_taken_as_resolved": "57%"}, "Tauc gap": {"bar": "missed, with an error in a change of 23%, against a bar of 9% and 39% for predicting no change", "least_change_taken_as_resolved": "26%"}, "mean bond length": {"bar": "missed, with an error in a change of 2.7% among films, against a bar of 2% and 22% for predicting no change", "least_change_taken_as_resolved": "4%"}, "mean coordination number": {"bar": "missed, with an error in a change of 13% (15% among films), against a bar of 10% and 69% for predicting no change", "least_change_taken_as_resolved": "17%"}}}, "known_limit": "In the comparison with measurements, five of nine films with much La or Zr had a calculated κ of 1.6 to 1.8 times the measured one, though two of LaLuO₃ had a third too little. So a rise in κ that comes from adding either may not be real.", "atoms_in_the_cell": {"Hf": 11, "La": 24, "O": 62, "Zr": 2}, "density_g_per_cm3": 6.989, "youngs_modulus_gpa": 96.008, "mean_coordination": 6.405, "mean_bond_length_angstrom": 2.358, "formation_energy_ev_per_atom": -3.733, "static_dielectric_constant": 23.515, "refractive_index": 2.068, "tauc_gap_ev": 5.261, "bulk_modulus_gpa": 100.491, "shear_modulus_gpa": 35.803, "electronic_dielectric_constant": 4.148, "hse06_gap_between_levels_at_gamma_ev": 4.983, "failures": [], "structure_from_the_learned_potential": {"cubic_cell_side_angstrom": 11.573, "positions_angstrom": {"Hf": [[2.296, 4.194, 2.241], [11.538, 4.855, 5.138], [3.423, 9.009, 7.747], [10.558, 1.546, 7.058], [9.569, 11.332, 9.52], [6.02, 7.513, 5.128], [8.857, 7.22, 6.608], [7.136, 4.964, 11.227], [6.741, 1.748, 8.143], [4.751, 3.396, 5.232], [9.606, 3.411, 9.534]], "La": [[0.907, 6.599, 0.38], [8.352, 3.641, 5.413], [10.035, 3.947, 1.538], [6.742, 8.773, 9.104], [9.161, 7.549, 11.248], [4.359, 2.878, 10.77], [0.711, 1.716, 11.459], [5.019, 10.871, 5.266], [7.507, 1.449, 0.448], [10.213, 10.733, 1.758], [0.618, 9.825, 5.749], [0.056, 6.805, 8.356], [1.962, 4.186, 8.371], [4.07, 6.732, 10.81], [2.745, 0.914, 7.753], [2.675, 6.824, 5.026], [0.359, 1.458, 4.059], [6.623, 9.235, 1.964], [9.805, 7.156, 3.373], [5.923, 5.228, 2.599], [4.281, 10.819, 10.665], [8.666, 10.833, 5.353], [2.489, 9.566, 2.23], [5.725, 5.4, 7.979]], "O": [[9.724, 2.387, 11.263], [7.918, 11.346, 1.913], [1.66, 8.156, 7.084], [6.182, 3.284, 6.85], [0.652, 0.542, 6.475], [7.833, 6.534, 4.793], [9.112, 5.044, 10.708], [2.292, 10.213, 9.145], [0.396, 6.566, 4.136], [5.699, 9.119, 11.299], [0.415, 9.169, 1.224], [3.006, 2.556, 1.326], [4.663, 10.671, 2.732], [5.159, 4.809, 0.353], [1.011, 3.759, 3.697], [6.769, 0.401, 6.627], [7.39, 6.46, 1.086], [3.328, 2.892, 6.62], [4.976, 1.336, 9.017], [6.89, 7.472, 7.08], [4.412, 8.468, 5.956], [8.777, 2.726, 7.744], [3.038, 10.662, 6.439], [2.202, 0.304, 3.073], [2.285, 2.226, 9.741], [6.514, 3.612, 4.155], [10.399, 6.313, 1.312], [10.779, 10.807, 4.029], [4.07, 4.667, 9.301], [9.862, 4.576, 3.84], [11.084, 11.153, 10.906], [2.758, 6.043, 1.666], [4.985, 10.131, 8.492], [10.805, 1.588, 9.068], [9.297, 7.474, 8.514], [11.455, 8.152, 10.297], [7.581, 3.631, 1.231], [10.027, 5.637, 6.389], [11.424, 3.092, 6.16], [2.213, 11.291, 0.24], [7.868, 0.776, 9.638], [1.796, 6.11, 9.836], [11.011, 1.547, 1.973], [4.612, 1.543, 4.263], [8.944, 8.724, 1.856], [5.341, 7.461, 3.235], [9.743, 11.146, 7.534], [0.773, 4.138, 0.819], [9.83, 8.651, 5.684], [2.022, 8.872, 4.268], [11.209, 4.404, 9.026], [5.012, 5.661, 5.659], [3.812, 4.275, 3.644], [6.623, 6.496, 9.954], [6.814, 9.413, 4.646], [2.706, 8.587, 11.476], [9.451, 1.45, 5.307], [5.154, 1.006, 0.639], [8.655, 9.738, 10.276], [1.395, 5.48, 6.476], [6.908, 3.413, 9.817], [4.373, 7.479, 8.644]], "Zr": [[1.082, 9.744, 10.82], [3.955, 1.015, 2.433]]}}, "structure_relaxed_by_dft": {"cubic_cell_side_angstrom": 11.542, "positions_angstrom": {"Hf": [[2.285, 4.189, 2.255], [11.519, 4.858, 5.158], [3.392, 8.957, 7.694], [10.513, 1.532, 7.036], [9.54, 11.306, 9.483], [5.994, 7.493, 5.127], [8.832, 7.209, 6.592], [7.109, 4.95, 11.208], [6.71, 1.722, 8.113], [4.746, 3.367, 5.227], [9.59, 3.404, 9.507]], "La": [[0.923, 6.6, 0.41], [8.334, 3.633, 5.408], [10.034, 3.934, 1.551], [6.716, 8.75, 9.077], [9.129, 7.54, 11.206], [4.346, 2.88, 10.727], [0.725, 1.729, 11.42], [4.968, 10.831, 5.231], [7.503, 1.438, 0.495], [10.2, 10.71, 1.729], [0.616, 9.739, 5.672], [0.058, 6.796, 8.366], [1.969, 4.186, 8.302], [4.097, 6.753, 10.77], [2.681, 0.881, 7.743], [2.733, 6.716, 4.766], [0.363, 1.453, 4.065], [6.606, 9.19, 1.958], [9.751, 7.129, 3.359], [5.944, 5.209, 2.622], [4.287, 10.807, 10.61], [8.634, 10.825, 5.263], [2.541, 9.51, 2.198], [5.722, 5.377, 7.959]], "O": [[9.717, 2.392, 11.243], [7.897, 11.315, 1.968], [1.571, 8.181, 7.161], [6.171, 3.271, 6.839], [0.613, 0.497, 6.435], [7.805, 6.485, 4.788], [9.071, 5.041, 10.658], [2.3, 10.199, 9.133], [0.339, 6.582, 4.145], [5.653, 9.066, 11.27], [0.432, 9.167, 1.226], [3.002, 2.547, 1.329], [4.675, 10.626, 2.674], [5.119, 4.816, 0.389], [1.015, 3.768, 3.698], [6.735, 0.397, 6.584], [7.36, 6.466, 1.099], [3.334, 2.833, 6.603], [4.953, 1.307, 8.988], [6.866, 7.464, 7.058], [4.37, 8.401, 5.928], [8.747, 2.737, 7.721], [3.013, 10.607, 6.416], [2.207, 0.27, 3.103], [2.274, 2.24, 9.698], [6.505, 3.56, 4.145], [10.373, 6.29, 1.293], [10.733, 10.778, 3.989], [4.062, 4.662, 9.262], [9.844, 4.551, 3.845], [11.07, 11.133, 10.864], [2.643, 6.129, 1.927], [4.971, 10.089, 8.44], [10.765, 1.567, 9.045], [9.25, 7.495, 8.498], [11.413, 8.148, 10.286], [7.562, 3.637, 1.247], [10.021, 5.634, 6.411], [11.42, 3.086, 6.178], [2.237, 11.28, 0.237], [7.853, 0.807, 9.62], [1.799, 6.105, 9.836], [11.004, 1.558, 1.972], [4.606, 1.527, 4.227], [8.929, 8.712, 1.856], [5.267, 7.417, 3.244], [9.669, 11.111, 7.501], [0.806, 4.147, 0.809], [9.782, 8.636, 5.645], [2.08, 8.82, 4.229], [11.195, 4.373, 8.988], [5.009, 5.619, 5.635], [3.808, 4.271, 3.651], [6.602, 6.483, 9.942], [6.779, 9.372, 4.621], [2.701, 8.552, 11.447], [9.445, 1.472, 5.266], [5.171, 1.023, 0.618], [8.614, 9.746, 10.297], [1.49, 5.467, 6.385], [6.837, 3.419, 9.805], [4.378, 7.456, 8.615]], "Zr": [[1.091, 9.734, 10.789], [3.934, 0.996, 2.409]]}}, "run_times": ["melt and quench on the learned potential PET-MAD-S 1.6, 6 runs (99 to 102 atoms): 8,058 to 12,116 s each on 4 vCPUs (AMD EPYC).", "r²SCAN+rVV10 relaxation in VASP, 6 runs (99 to 102 atoms): 563 to 4,730 s each on 16 vCPUs (AMD EPYC, Intel Xeon).", "r²SCAN response to a field in VASP, 4 runs (99 to 102 atoms): 2,339 to 3,613 s each on 16 vCPUs (AMD EPYC, Intel Xeon).", "r²SCAN+rVV10 force constants in VASP, 4 runs (99 to 102 atoms): 1,072 to 2,359 s each on 16 vCPUs (AMD EPYC, Intel Xeon).", "r²SCAN+rVV10 elastic constants in VASP, 6 runs (99 to 102 atoms): 1,625 to 3,120 s each on 16 vCPUs (AMD EPYC, Intel Xeon).", "HSE06 levels in VASP, 4 runs (99 to 102 atoms): 391 to 608 s each on 16 vCPUs (AMD EPYC, Intel Xeon).", "r²SCAN optical spectrum in VASP, 4 runs (99 to 102 atoms): 1,141 to 1,462 s each on 16 vCPUs (AMD EPYC, Intel Xeon)."]}